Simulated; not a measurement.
{"formula": "CoReO4", "space_group": "Cmmm", "property": "electric field gradients and quadrupole couplings", "method": {"name": "r²SCAN+U (U = 2.3 eV on Co)", "program": "dft", "known_error": "In our tests on 74 crystals, none a known magnet or with a U, 83 quadrupole couplings lay typically 10% from the measured ones, but small ones can be far off, and in four salts with nearly degenerate d orbitals Fe's Mössbauer splittings were mostly 1.6 to 3 times too large."}, "notes": ["The gradients are for atoms at rest. Vzz is the tensor's principal value of largest size. A coupling is the size of eQVzz/h, for the isotope's tabulated quadrupole moment Q (Stone, IAEA, INDC(NDS)-0833, 2021). A site's number counts its element's sites in the structure's order. The gradients are calculated with harder PAW data than usual, which can change the gradients at elements other than Re by about a tenth.", "Spin–orbit coupling is left out, which can move the gradients at and beside Re. In our tests it moved some heavy elements' by next to nothing, and Bi's in Bi₂Se₃ by over half.", "The gradients are those of the magnetic state, whose order, uneven filling of the orbitals or slight distortion can give a site a gradient or an asymmetry that the structure's symmetry forbids. Where it makes a site's atoms differ, the largest is given. An NQR line leaves out the hyperfine field of that order, which would split it.", "The remaining notes are on the crystal's structure and ground state.", "A non-collinear magnetic order, of which none was calculated, may be lower.", "The magnetic orders were compared without spin–orbit coupling, which is strong on Re, and can change which is lowest.", "r²SCAN+U can choose the wrong magnetic order, or give one to a crystal that really has none."], "caution": "The crystal's structure or ground state is in some doubt; see the notes after the results.", "values": {"sites": {"Co": {"Vzz_1e21_V_per_m2": 9.3, "asymmetry": 0.77, "isotope": "59Co", "quadrupole_coupling_size_MHz": 94.4, "highest_NQR_line_MHz": 19.0}, "Re": {"Vzz_1e21_V_per_m2": -31.4, "asymmetry": 0.65, "Vzz_axis": "along a (towards a neighbouring O)", "isotope": "187Re", "quadrupole_coupling_size_MHz": 1475, "highest_NQR_line_MHz": 413}, "O1": {"Vzz_1e21_V_per_m2": 1.31, "asymmetry": 0.26, "isotope": "17O", "quadrupole_coupling_size_MHz": 0.81, "highest_NQR_line_MHz": 0.24}, "O2": {"Vzz_1e21_V_per_m2": -6.08, "asymmetry": 0.17, "isotope": "17O", "quadrupole_coupling_size_MHz": 3.76, "highest_NQR_line_MHz": 1.12}}}, "structure": {"cell": {"a": 6.413, "b": 6.572, "c": 3.073}, "sites": [["Co", "2a", 0, 0, 0], ["Re", "2c", 0.5, 0, 0.5], ["O", "4h", 0.2156, 0, 0.5], ["O", "4i", 0, 0.3104, 0]], "relaxed_in": "r²SCAN+U (U = 2.3 eV on Co)", "starting_structure": "a calculated one from the Materials Project"}, "ground_state": {"method": "r²SCAN+U", "program": "dft", "energy_above_hull_meV_per_atom": 34, "magnetic_order": "antiferromagnetic"}, "notes_on_the_results": {"notes": ["By Löwdin's projections, Re's d orbitals hold 4.62 electrons, and dxy + dx²−y² − (dxz + dyz)/2 − dz² is +0.31, with z along the axis of Vzz. These counts move charge from anions to cations, so they compare only between sites with like neighbours, and to about 0.03 electron. A positive imbalance makes Vzz more positive, but uneven p orbitals, which aren't counted, often outweigh it.", "The remaining notes are on the crystal's structure and ground state.", "The crystal lies 34 meV per atom above another structure of this formula, one from our own calculations in space group C2/m.", "The electrons with a U may settle in several states, and this is the lowest that a search found in this cell.", "The crystal has moments on Re, which has no U, and in our tests on such compounds the gap in r²SCAN+U was typically a third of HSE06's."]}, "run_times": {"this_property": ["r²SCAN+U single point with electric field gradients (12 atoms, 288 k-points, spin-polarised, 800 eV cutoff): 26 s on 16 vCPUs (AMD EPYC).", "r²SCAN+U single point (12 atoms, 288 k-points, spin-polarised): 17 s on 16 vCPUs (AMD EPYC).", "Together these used 11 vCPU-minutes."]}}